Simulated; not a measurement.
{"formula": "MgB9N", "space_group": "R-3m", "property": "Seebeck coefficient against doping and temperature", "of": {"carriers": "electrons"}, "method": {"name": "Boltzmann equation at a constant relaxation time, on r²SCAN's bands with spin–orbit coupling", "program": "The DFT code and BoltzTraP2 26.3.1", "known_error": "In our only tests with gaps over 1 eV in r²SCAN, on three oxides and TiCoSb, whose gaps reach 2.2 eV, it fell short of all 14 measured coefficients, typically by a third."}, "notes": ["BoltzTraP2 interpolated the bands from 220 k-points that symmetry leaves distinct, and misses further points near the edges by about 1 meV.", "Each mass is that of one parabolic band with as many electrons and the same conductivity or Seebeck coefficient.", "The values without an axis are for grains of all orientations side by side.", "While one sign of carrier conducts, the coefficient depends on how the relaxation time changes with energy, and not on its length. The second set of values has scattering in proportion to the density of states, which in doped crystals missed measurements by more, nearly always falling short, and sometimes had the wrong sign.", "Doping only moves the Fermi level in the static crystal's bands, which is crude at 10²¹ per cm³. Phonon drag and polarons are left out, and whether the crystal can be so doped or so heated isn't calculated.", "The remaining notes are on the crystal's structure and ground state.", "The gap in r²SCAN is typically 20 to 30% too narrow, by our tests."], "caution": "Some of these results are doubtful; see the notes after them.", "structure": {"cell": {"a": 5.478, "c": 19.987}, "sites": [["Mg", "6c", 0, 0, 0.1959], ["B", "18h", 0.1059, 0.8941, 0.5361], ["B", "18h", 0.1078, 0.8922, 0.0676], ["B", "18h", 0.1562, 0.8438, 0.6827], ["N", "6c", 0, 0, 0.3004]], "relaxed_in": "r²SCAN", "starting_structure": "a measured one from the Crystallography Open Database"}, "values": {"net_doping_per_cm3": [1e+18, 1e+19, 1e+20, 1e+21], "seebeck_coefficient_microvolt_per_K": {"300 K": [-487, -292, -120, -42], "600 K": [-584, -387, -201, -78], "900 K": [-647, -450, -259, -110]}, "seebeck_coefficient_with_scattering_by_density_of_states_microvolt_per_K": {"300 K": [-435, -242, -81, -14], "600 K": [-524, -328, -144, -36], "900 K": [-579, -381, -191, -60]}, "seebeck_coefficient_by_axis_microvolt_per_K": {"a": {"300 K": [-487, -291, -120, -43], "600 K": [-584, -387, -201, -79], "900 K": [-648, -450, -260, -111]}, "c": {"300 K": [-488, -293, -121, -40], "600 K": [-584, -387, -201, -76], "900 K": [-646, -449, -258, -108]}}, "conductivity_over_relaxation_time_1e18_per_ohm_m_s": {"300 K": [0.063, 0.63, 6.0, 49], "600 K": [0.059, 0.59, 5.7, 49], "900 K": [0.055, 0.55, 5.4, 48]}, "conductivity_over_relaxation_time_by_axis_1e18_per_ohm_m_s": {"a": {"300 K": [0.059, 0.59, 5.6, 46], "600 K": [0.055, 0.55, 5.3, 46], "900 K": [0.052, 0.52, 5.1, 45]}, "c": {"300 K": [0.07, 0.7, 6.8, 55], "600 K": [0.066, 0.66, 6.5, 54], "900 K": [0.062, 0.62, 6.1, 53]}}, "undoped_seebeck_coefficient_microvolt_per_K": {"900 K": -299}, "undoped_seebeck_coefficient_with_scattering_by_density_of_states_microvolt_per_K": {"900 K": -745}, "undoped_seebeck_coefficient_by_axis_microvolt_per_K": {"a": {"900 K": -361}, "c": {"900 K": -206}}, "undoped_conductivity_over_relaxation_time_1e18_per_ohm_m_s": {"900 K": 0.0001}, "undoped_conductivity_over_relaxation_time_by_axis_1e18_per_ohm_m_s": {"a": {"900 K": 9e-05}, "c": {"900 K": 0.00012}}, "undoped_carriers_of_each_sign_per_cm3": {"900 K": 1200000000000000.0}, "fermi_level_above_the_conduction_band_bottom_eV": {"300 K": [-0.08, -0.02, 0.07, 0.31], "600 K": [-0.22, -0.1, 0.04, 0.3], "900 K": [-0.38, -0.2, -0.01, 0.28]}, "conductivity_mass_in_electron_masses": {"300 K": [0.45, 0.45, 0.47, 0.57], "600 K": [0.48, 0.48, 0.49, 0.58], "900 K": [0.51, 0.51, 0.52, 0.59]}, "seebeck_mass_in_electron_masses": {"300 K": [0.95, 0.95, 0.97, 1.4], "600 K": [1.0, 1.0, 1.0, 1.4], "900 K": [1.1, 1.1, 1.1, 1.3]}, "highest_power_factor_over_relaxation_time_1e10_W_per_m_K2_s": {"300 K": 8.7, "600 K": 30, "900 K": 58}, "doping_at_that_power_factor_per_cm3": {"300 K": 9e+19, "600 K": 1e+21, "900 K": 1e+21}, "seebeck_coefficient_at_that_power_factor_microvolt_per_K": {"300 K": -130, "600 K": -79, "900 K": -110}, "with_a_coefficient_of_at_least_100_microvolt_per_K": {"highest_power_factor_over_relaxation_time_1e10_W_per_m_K2_s": {"600 K": 29}, "doping_at_that_power_factor_per_cm3": {"600 K": 5e+20}, "seebeck_coefficient_at_that_power_factor_microvolt_per_K": {"600 K": -101}}, "gap_of_these_bands_eV": 1.89}, "ground_state": {"method": "r²SCAN", "program": "dft", "energy_above_hull_meV_per_atom": 0, "magnetic_order": "none"}, "notes_on_the_results": {"notes": ["The bands have a gap of 1.89 eV, against a gap of 1.89 eV without spin–orbit coupling.", "Within 0.3 eV of their bottom, the conduction bands have minima at the zone-boundary point k = (0.5, 0, 0.5) (3 valleys). Here k is in the reciprocal axes of the conventional cell. Valleys with a barrier of under 15 meV between them count as one.", "The undoped values hang on the gap, and the coefficient above all on the assumption that electrons and holes have the same relaxation time. At 900 K they hold only for a perfect crystal, since a real one's defects can outnumber so few carriers. At 900 K the coefficient can be tens of μV/K off, since the sums count no state over 18 kT from the Fermi level. At 300 and 600 K the gap is too wide for the sums to give them.", "The highest power factor is sought among the dopings of 10¹⁷ to 10²¹ per cm³ that give the coefficient the carriers' own sign, and leave the Fermi level within 0.5 eV of the gap. At 900 K it is still rising at one of those limits. At 600 K its coefficient is under 100 μV/K in size, so the carriers' own conduction of heat would leave a poor thermoelectric."]}, "run_times": {"this_property": ["r²SCAN+SOC single point with band energies, 3 runs (22 atoms, 108 k-points): from 15 s (bands at 32 k-points) to 1.9 min (bands at 128 k-points) on 16 vCPUs, summing to 3.5 min.", "BoltzTraP2, band interpolation and Boltzmann transport (22 atoms, 7 bands, 220 irreducible k-points): 6 s on 4 vCPUs (AMD EPYC).", "BoltzTraP2, band interpolation and search for valleys (22 atoms, 7 bands, 220 irreducible k-points): 3 s on 4 vCPUs (AMD EPYC).", "Together these used 56 vCPU-minutes."]}}